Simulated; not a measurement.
{"formula": "La3NiAg", "space_group": "C2/m", "property": "orbital make-up of the electronic states", "method": {"name": "r²SCAN, with Löwdin's projections of the states", "program": "our DFT code", "known_error": "In our tests on 61 crystals, our DFT code and VASP agreed within 0.05 eV on a centre and 1 point on a share nine times in ten, but another choice of orbitals often changes a share by 10 to 60% of itself, and typically moves a centre by 0.1 eV, or by 0.3 for an early metal's d and 0.7 for a metal's p."}, "notes": ["Our DFT code projects the states on free atoms' orbitals, made orthogonal by Löwdin's method, and our own script averages over energy, so counts and shares are approximate.", "A shell's centre is the mean energy of the middle 80% of its filled states, over all its element's atoms, and its marks are the means around their 10% and 90% points. Its count includes its share of the bonds, so a formally empty shell has one too.", "Energies are from the Fermi level, and states are counted down to −12 eV, or −17 for La 5d. A shell may have gaps between its marks, so its centre is a mean and needn't be a level. Weight in a distant band can pull a mark far out, and the centre too.", "Densities of states are of both spins, and are converged to about 5%, except beside narrow peaks and in dips. Those at the Fermi level are averaged over about 0.1 eV, so beside a steep edge they take in its tail.", "The rest of the states lies in shells that aren't named, such as most elements' outer s, or in no orbital, as between the atoms. Most metals' empty p shells aren't projected on, so their neighbours' counts and shares take in part of that weight.", "The d shell of La is wide enough to take in part of the neighbours' states, so its weight in the filled states and at the Fermi level can be too high.", "The f shell of La is empty in the free atom, so its count is mixed in from other states, and its weight in the filled states and at the Fermi level depends much on the projection."], "structure": {"cell": {"a": 12.104, "b": 5.227, "c": 9.814, "beta": 116.97}, "sites": [["La", "4i", 0.1197, 0, 0.432], ["La", "4i", 0.3497, 0, 0.8335], ["La", "4i", 0.371, 0, 0.215], ["Ni", "4i", 0.3997, 0, 0.5244], ["Ag", "4i", 0.0801, 0, 0.9344]], "relaxed_in": "r²SCAN", "starting_structure": "a calculated one from the Alexandria database"}, "values": {"filled_shells": {"La 5d": {"electrons_per_atom": 2.4, "centre_eV": -1.41, "lower_mark_eV": -3.5, "upper_mark_eV": -0.2}, "La 4f": {"electrons_per_atom": 0.2, "centre_eV": -1.28, "lower_mark_eV": -3.3, "upper_mark_eV": -0.2}, "Ni 3d": {"electrons_per_atom": 8.8, "centre_eV": -2.08, "lower_mark_eV": -2.6, "upper_mark_eV": -1.4}, "Ag 4d": {"electrons_per_atom": 9.7, "centre_eV": -4.99, "lower_mark_eV": -5.4, "upper_mark_eV": -4.5}}, "states_at_the_fermi_level_per_eV_per_atom": 0.99, "mean_states_per_eV_per_atom_in_ranges_from_the_fermi_level": {"−1.5 to 0 eV": 0.86, "−0.3 to 0 eV": 0.97, "0 to 0.3 eV": 0.83, "0 to 1.5 eV": 1.16}, "shares_at_the_fermi_level_percent": {"La 5d": 71, "La 4f": 7, "Ni 3d": 6, "Ag 4d": 1, "the rest": 15}, "states_at_the_fermi_level_per_eV_per_atom_of_its_element": {"La 5d": 1.17, "La 4f": 0.11, "Ni 3d": 0.3, "Ag 4d": 0.07}}, "ground_state": {"method": "r²SCAN", "program": "our DFT code", "energy_above_hull_meV_per_atom": 39, "magnetic_order": "none"}, "notes_on_the_results": {"notes": ["Within 1.5 eV of the Fermi level the density of states, per eV and atom and averaged over about 0.1 eV, is highest (1.96) at the upper end of that range. Within 1.5 eV of the Fermi level it is lowest (0.42) at −1.30 eV.", "The remaining notes are on the crystal's structure and ground state.", "The crystal's relaxation began in space group P-1 with 10 atoms in the primitive cell, and ended within 0.03 Å of the higher symmetry of space group C2/m."]}, "run_times": {"this_property": ["Our DFT code, r²SCAN single point with density of states (10 atoms, 192 k-points, 1,320-point k-mesh for the density of states): 73 s on 16 vCPUs (AMD EPYC)."]}}